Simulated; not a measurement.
{"formula": "Cs3NaPb4", "space_group": "Cmcm", "property": "surface energy and band edges", "of": {"face": "(0 2 1)", "termination": "half a plane of Na, with Cs at 1.16 Å beneath it as cut"}, "method": {"name": "r²SCAN on a slab", "program": "dft"}, "notes": ["The cut leaves half of one plane on each side, and a face that ends in a whole plane can have very different values.", "The slab is bare and stoichiometric. A learned potential (PET-OMat) chose its cut and starting positions, from which r²SCAN relaxed it.", "The values leave out spin–orbit coupling."], "caution": "Some of these results are doubtful; see the notes after them.", "structure": {"cell": {"a": 7.416, "b": 17.507, "c": 11.175}, "sites": [["Cs", "4c", 0, 0.2373, 0.25], ["Cs", "8f", 0, 0.3885, 0.5548], ["Na", "4a", 0, 0, 0], ["Pb", "8f", 0, 0.1715, 0.6137], ["Pb", "8g", 0.2179, 0.9528, 0.25]], "relaxed_in": "r²SCAN", "starting_structure": "a measured one from the Crystallography Open Database", "slab": {"atoms": 64, "thickness_A": 13.8, "surface_cell": {"a": 14.67, "b": 14.83, "gamma": 104.6}}}, "values": {"surface_energy_J_per_m2": null, "ionisation_energy_eV": null, "electron_affinity_eV": null}, "ground_state": {"method": "r²SCAN", "program": "dft", "energy_above_hull_meV_per_atom": 0, "magnetic_order": "none"}, "notes_on_the_results": {"notes": ["More than 3.5 Å below the face, neighbouring atoms move 0.5 Å against each other as the slab relaxes, so it may no longer be a piece of this crystal. So its figures are unreliable, and none is given as a value.", "The cut breaks 7.6 Cs–Pb (3.86 to 4.22 Å) and 2.8 Na–Pb (3.26 to 3.33 Å) bonds per nm², besides 6.6 Cs–Cs (4.09 to 4.83 Å) and 1.9 Cs–Na (4.23 Å) contacts, for the two new faces together.", "The remaining notes are on the crystal's structure and ground state.", "Spin–orbit coupling narrows the gap in r²SCAN little, if at all. In our tests on such compounds of Pb, Bi or Po, that gap was typically 20 to 30% narrower than HSE06's, which may itself be too wide."], "on_the_method": {"known_error": "None applies, since it gives no value."}}, "run_times": {"this_property": ["The learned potential PET-OMat, first guess at the structure, which DFT may not use (16 atoms): 13 s on 4 vCPUs (AMD EPYC).", "The learned potential PET-OMat, screening and relaxations of candidate slabs, 3 runs (at most 128 atoms): from 67 s (1 face) to 7.8 min (12 faces) on 16 vCPUs, summing to 11 min.", "r²SCAN single point, 11 runs: from 18 s (32 atoms, 12 k-points, cell with vacuum) to 4.0 min (48 atoms, 32 k-points, cell with vacuum) on 16 vCPUs, summing to 9.3 min.", "r²SCAN single point, 6 runs: from 25 s (16 atoms, 48 k-points) to 42 s (32 atoms, 6 k-points, cell with vacuum) on 4 vCPUs (AMD EPYC), summing to 3.5 min.", "r²SCAN relaxation in a fixed cell, 7 runs (cell with vacuum): from 26 s (48 atoms, 6 k-points, 2 steps) to 2.2 min (64 atoms, 4 k-points, 9 steps) on 16 vCPUs (AMD EPYC), summing to 5.7 min.", "r²SCAN single point with band energies, 3 runs (48 atoms, cell with vacuum): from 59 s (12 k-points, bands at 14 k-points) to 63 s (9 k-points, bands at 12 k-points) on 16 vCPUs (AMD EPYC), summing to 3.0 min.", "r²SCAN single point with band energies, 2 runs (16 atoms, bands at 1 k-point): 23 s (36 k-points) and 28 s (32 k-points) on 4 vCPUs (AMD EPYC).", "HSE06 single point with band energies (16 atoms, 18 k-points, bands at 5 k-points): 28 s on 32 vCPUs (AMD EPYC).", "HSE06 single point, 3 runs (32 atoms, cell with vacuum): from 79 s to 1.7 min (both of those: 6 k-points) on 16 vCPUs, summing to 4.5 min.", "Together these used 9.4 vCPU-hours.", "These runs were for 5 cuts of its faces together."]}}